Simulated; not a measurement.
{"material": "amorphous Hf₅₁Al₂₉Ta₂₀ oxide", "nominal_atomic_percent": {"Al": 9.81, "Hf": 17.26, "O": 66.16, "Ta": 6.77}, "how_its_cells_were_made": "The learned potential PET-MAD-S 1.6 cooled 6 melts of about 98 atoms (starting temperature 4000 to 4500 K) at 88 to 98 K/ps, with its pressure corrected to DFT's, to 45% of their starting temperature, and then to 300 K in a few ps. VASP, in r²SCAN+rVV10 without spin, then relaxed each glass's atoms and volume at 0 K. Springs kept the hot anions from pairing. So fast a quench leaves more disorder than a real glass has, and the composition may really crystallise or unmix.", "cell": "Number 6 of 6. One cell's values scatter about the glass's.", "atoms_in_the_cell": {"Al": 10, "Hf": 17, "O": 64, "Ta": 6}, "structure": {"method": "A learned potential's quench, last relaxed in r²SCAN+rVV10 by our DFT code.", "cubic_cell_side_angstrom": 10.674, "positions_angstrom": {"Al": [[3.81, 1.83, 5.08], [1.71, 8.43, 2.66], [5.21, 5.89, 0.3], [2.66, 4.2, 5.54], [4.33, 3.87, 2.65], [8.91, 1.8, 0.75], [7.6, 6.38, 8.59], [9.76, 1.27, 3.88], [5.87, 1.62, 1.57], [9.72, 7.44, 1.76]], "Hf": [[4.18, 0.06, 9.85], [0.85, 10.02, 0.18], [4.13, 2.73, 7.87], [1.4, 2.59, 9.5], [5.73, 5.35, 6.22], [9.88, 8.54, 4.97], [2.91, 6.02, 8.28], [7.11, 2.06, 6.47], [7.76, 3.55, 3.55], [0.12, 7.73, 7.88], [7.29, 10.17, 4.21], [4.44, 9.84, 2.54], [2.27, 1.4, 2.23], [6.86, 8.5, 0.17], [0.12, 5.48, 4.55], [9.17, 10.54, 8.61], [5.64, 8.76, 6.93]], "O": [[0.17, 8.79, 1.63], [4.05, 5.32, 1.69], [9.0, 3.29, 10.48], [9.28, 6.74, 8.79], [2.93, 1.41, 8.85], [1.02, 6.23, 9.01], [10.37, 1.35, 5.55], [9.7, 9.3, 6.88], [7.87, 1.57, 4.65], [0.92, 4.17, 5.95], [10.27, 6.82, 6.05], [3.65, 0.76, 3.73], [6.84, 6.83, 7.09], [3.92, 6.31, 9.84], [8.88, 2.09, 2.46], [8.09, 8.16, 1.73], [0.92, 4.22, 0.16], [4.34, 7.01, 6.76], [1.84, 6.94, 1.63], [9.61, 0.41, 10.6], [9.3, 10.2, 3.86], [7.83, 9.26, 9.3], [0.68, 1.49, 3.19], [8.08, 4.73, 8.94], [6.69, 3.85, 5.23], [1.22, 4.72, 3.01], [6.83, 10.26, 6.15], [5.98, 4.28, 10.59], [6.51, 6.81, 9.88], [6.24, 0.37, 2.72], [0.13, 3.87, 8.47], [3.77, 3.51, 4.29], [9.77, 6.08, 0.66], [5.14, 9.52, 8.57], [4.27, 1.01, 1.11], [7.62, 5.44, 2.84], [9.49, 4.09, 4.3], [3.38, 8.21, 3.44], [4.1, 9.3, 5.81], [5.8, 7.08, 1.55], [7.15, 1.71, 0.38], [10.1, 7.02, 3.42], [1.23, 8.6, 4.49], [2.58, 9.67, 10.0], [0.02, 9.21, 9.24], [0.14, 1.42, 8.25], [5.89, 3.11, 2.5], [8.81, 3.24, 6.74], [2.94, 3.22, 1.75], [2.82, 3.98, 8.89], [1.32, 1.35, 0.42], [7.85, 1.44, 8.29], [2.42, 5.97, 5.03], [2.65, 2.42, 6.28], [1.99, 7.77, 7.11], [5.83, 8.84, 3.61], [5.59, 6.23, 4.44], [6.14, 3.69, 7.76], [5.37, 1.88, 9.27], [3.9, 4.62, 6.8], [7.92, 8.08, 4.53], [5.21, 9.48, 0.64], [2.35, 9.97, 1.94], [5.1, 1.74, 6.24]], "Ta": [[7.0, 3.12, 9.57], [9.95, 5.06, 9.77], [10.53, 2.71, 6.76], [6.76, 7.06, 3.21], [2.94, 7.84, 5.35], [2.06, 5.12, 1.45]]}}, "density": {"method": "The volume that VASP's r²SCAN+rVV10 gave after the learned potential's quench.", "known_error": "It was 4% from the measured density (root mean square) in 45 oxide glasses and dense films.", "g_per_cm3": 7.39}, "thermal_conductivity": {"method": "Calculated by the harmonic theory of Allen and Feldman, in r²SCAN+rVV10 without spin, by our plane-wave PAW DFT code. That relaxed the cell's atoms again at its volume, to 0.003 eV/Å, and found its force constants by perturbation theory, at 500 eV and Γ. They were interpolated to 4×4×4 wavevectors, with the long-ranged forces of the Born charges. A mode's diffusivity sums its couplings to the others by the heat flux, and we gave that sum's delta function a Gaussian's standard deviation of 1.3 meV, which is four spacings of the lower half of the modes. The modes have Bose–Einstein statistics, and the structure is frozen at every temperature. Anharmonicity, the long free paths of sound waves, any electrons' heat and a film's interfaces are left out.", "known_error": "It usually reads low, and it failed its check on films. For about 55 bulk oxide glasses at room temperature, it gave a median 0.8 of the measured value, and 0.65 to 1.1 for eight in ten. About a quarter of those were measured as diffusivities, which we multiplied by our own heat capacities. For 19 oxide and nitride films the median was 0.8 too, but that range was 0.5 to 1.6, and it predicted the changes between one laboratory's films no better than assuming none. In–Zn and In–Ga–Zn oxides read 0.45 to 0.75, and no oxide of Hf or Zr could be checked. Other temperatures are nearly unchecked, and the cold values can be much lower still, as Si₃N₄'s was at 100 K.", "at_300_k_w_per_m_k": 0.77, "along_x_y_and_z_at_300_k_w_per_m_k": [0.821, 0.692, 0.798], "by_temperature_w_per_m_k": {"100 K": 0.361, "150 K": 0.507, "200 K": 0.621, "250 K": 0.707, "300 K": 0.77, "400 K": 0.853, "500 K": 0.901, "600 K": 0.931}}, "dielectric_response": {"method": "Perturbation theory in r²SCAN+rVV10 by our DFT code, on a shifted 2×2×2 mesh, with the ions' part from the harmonic modes at Γ. One soft mode can dominate that part in a cell.", "known_error": "These weren't themselves checked against measurements. In 356 oxide cells both constants were a median 2% above those of a method in VASP, whose static constant erred by about 25% against measured oxides. That one was 1.6 to 1.8 times too high for five of nine films with much La or Zr, and only 0.4 to 0.6 of the four highest measured constants, those of Nb₂O₅, SrTa₂O₆, LaLuO₃ and a bismuth borate.", "electronic_dielectric_constant": 3.85, "static_dielectric_constant": 13.5, "mean_born_charges_e": {"Al": 3.06, "Hf": 4.85, "O": -2.29, "Ta": 5.59}}, "run_times": ["r²SCAN+rVV10 relaxation, perturbation theory with a field and Allen–Feldman sums in our DFT code (97 atoms): 579 s on 16 vCPUs (AMD EPYC)."]}